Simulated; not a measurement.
{"formula": "BaBrF", "space_group": "P4/nmm", "property": "band gap under pressure", "method": {"name": "r²SCAN+rVV10, from cells of slightly less and more volume with the shape and atoms relaxed, at 0 K", "program": "dft", "known_error": "In our tests of r²SCAN on nine mostly stiff crystals without moments, the gap's dE/d ln V was on average 1.0 eV from the measured one and its dE/dP 7 meV per GPa, though a soft crystal's error per GPa can be many times that."}, "notes": ["The remaining notes are on the crystal's structure and ground state.", "The gap of a halide in r²SCAN+rVV10 is typically 25 to 35% too narrow, by our tests."], "values": {"gap_slope_with_pressure_meV_per_GPa": -35.5, "gap_slope_with_log_volume_eV": 1.59, "least_direct_gap_slope_with_log_volume_eV": 1.59, "hydrostatic_bulk_modulus_GPa": 44.9}, "measured": ["The measured bulk modulus is 42 ± 6 GPa, at room temperature, by high-pressure x-ray diffraction, on a powder (Decremps et al., Physical Review B, 1999).", "A bulk modulus that is fitted to volumes under pressure depends on how fast the fit lets it rise with pressure, and can be off by several per cent. At room temperature it also tends to lie below its value at 0 K.", "Measured: bulk modulus 38 GPa.", "Measured: bulk modulus 42 GPa (powder, high-pressure X-ray diffraction)."], "structure": {"origin_choice": 2, "cell": {"a": 4.497, "c": 7.394}, "sites": [["Ba", "2c", 0.25, 0.25, 0.1913], ["Br", "2c", 0.25, 0.25, 0.6506], ["F", "2a", 0.75, 0.25, 0]], "relaxed_in": "r²SCAN+rVV10", "starting_structure": "a measured one from the Crystallography Open Database"}, "ground_state": {"method": "r²SCAN+rVV10", "program": "dft", "energy_above_hull_meV_per_atom": 0, "band_gap_eV": 5.31, "magnetic_order": "none"}, "notes_on_the_results": {"notes": ["With 2% less and more volume (steps of 0.02 in ln V), and the shape and atoms relaxed, the pressure changes by +0.95 and −0.85 GPa, which is a bulk modulus of 44.9 GPa. Each 1% of volume changes a by 0.29% and c by 0.41%.", "The r²SCAN+rVV10 gap changes by −33 meV when squeezed and by +31 meV when stretched, so dE/d ln V is 1.59 eV and dE/dP is −35.5 meV per GPa.", "The gap stays direct, so the least direct gap has nearly the same slope."]}, "run_times": {"this_property": ["r²SCAN+rVV10 relaxation in a fixed cell, 5 runs (6 atoms, 294 k-points): from 8 s (1 step) to 19 s (3 steps) on 4 vCPUs (AMD EPYC), summing to 64 s.", "r²SCAN+rVV10 single point with band energies, 3 runs (6 atoms, bands at 24 k-points): from 6 s (64 k-points) to 7 s (75 k-points) on 4 vCPUs (AMD EPYC), summing to 20 s.", "Together these used 5.6 vCPU-minutes."]}}